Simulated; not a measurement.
{"formula": "Ti4ZnGeC2", "space_group": "P-6m2", "property": "orbital make-up of the electronic states", "method": {"name": "r²SCAN, with Löwdin's projections of the states", "program": "our DFT code", "known_error": "In our tests on 61 crystals, our DFT code and VASP agreed within 0.05 eV on a centre and 1 point on a share nine times in ten, but another choice of orbitals often changes a share by 10 to 60% of itself, and typically moves a centre by 0.1 eV, or by 0.3 for an early metal's d and 0.7 for a metal's p."}, "notes": ["Our DFT code projects the states on free atoms' orbitals, made orthogonal by Löwdin's method, and our own script averages over energy, so counts and shares are approximate.", "A shell's centre is the mean energy of the middle 80% of its filled states, over all its element's atoms, and its marks are the means around their 10% and 90% points. Its count includes its share of the bonds, so a formally empty shell has one too.", "In our tests against measurement (in arXiv:1505.05245 and arXiv:2007.11150), r²SCAN put the d states of Zn and Cd 1.6 to 3.2 eV too high.", "Energies are from the Fermi level, and states are counted down to −17 eV. A shell may have gaps between its marks, so its centre is a mean and needn't be a level. Weight in a distant band can pull a mark far out, and the centre too.", "Densities of states are of both spins, and are converged to about 5%, except beside narrow peaks and in dips. Those at the Fermi level are averaged over about 0.1 eV, so beside a steep edge they take in its tail.", "The rest of the states lies in shells that aren't named, such as most elements' outer s, or in no orbital, as between the atoms. Most metals' empty p shells aren't projected on, so their neighbours' counts and shares take in part of that weight."], "structure": {"cell": {"a": 3.067, "c": 13.262}, "sites": [["Ti", "2g", 0, 0, 0.3421], ["Ti", "2h", "1/3", "2/3", 0.1688], ["Zn", "1a", 0, 0, 0], ["Ge", "1d", "1/3", "2/3", 0.5], ["C", "2i", "2/3", "1/3", 0.2546]], "relaxed_in": "r²SCAN", "starting_structure": "a calculated one from the Open Quantum Materials Database"}, "values": {"filled_shells": {"Ti 3d": {"electrons_per_atom": 2.9, "centre_eV": -2.32, "lower_mark_eV": null, "upper_mark_eV": -0.3}, "Zn 3d": {"electrons_per_atom": 9.9, "centre_eV": -6.77, "lower_mark_eV": -7.0, "upper_mark_eV": -6.6}, "Ge 4s": {"electrons_per_atom": 1.5, "centre_eV": -8.68, "lower_mark_eV": -11.0, "upper_mark_eV": -4.5}, "Ge 4p": {"electrons_per_atom": 2.9, "centre_eV": -3.19, "lower_mark_eV": null, "upper_mark_eV": -1.5}, "C 2p": {"electrons_per_atom": 3.4, "centre_eV": -3.49, "lower_mark_eV": -4.9, "upper_mark_eV": -2.4}}, "states_at_the_fermi_level_per_eV_per_atom": 0.38, "mean_states_per_eV_per_atom_in_ranges_from_the_fermi_level": {"−1.5 to 0 eV": 0.52, "−0.3 to 0 eV": 0.56, "0 to 0.3 eV": 0.32, "0 to 1.5 eV": 0.52}, "shares_at_the_fermi_level_percent": {"Ti 3d": 82, "Ge 4p": 3, "C 2p": 3, "the rest": 12}, "states_at_the_fermi_level_per_eV_per_atom_of_its_element": {"Ti 3d": 0.63, "Zn 3d": 0.013, "Ge 4s": 0.008, "Ge 4p": 0.091, "C 2p": 0.042}}, "ground_state": {"method": "r²SCAN", "program": "our DFT code", "energy_above_hull_meV_per_atom": 53, "magnetic_order": "none"}, "notes_on_the_results": {"notes": ["Part of Ti 3d lies far down, among the s bands, which pull its lower mark down to −6.6 eV, so that isn't given as a value.", "Part of Ge 4p lies far down, among the s bands, which pull its lower mark down to −7.4 eV, so that isn't given as a value.", "Within 1.5 eV of the Fermi level the density of states, per eV and atom and averaged over about 0.1 eV, is highest (0.77) at +1.10 eV. Within 1.5 eV of the Fermi level it is lowest (0.18) at the lower end of that range."]}, "run_times": {"this_property": ["Our DFT code, r²SCAN single point with density of states (8 atoms, 507 k-points, 3,125-point k-mesh for the density of states): 40 s on 4 vCPUs (AMD EPYC)."]}}